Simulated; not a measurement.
{"series": "Co adatoms on Cu(100), with a quarter monolayer of an adsorbate", "what_changes": "the adsorbate", "about": "These values are gathered from the members' own records, and the series may have further members that aren't given here. A pair of members is compared in the methods that have both. The methods disagree on it if two put it in opposite orders, each by more than any stated margin, and it's otherwise too close to tell if one is within that margin. Signs are counted likewise. A percentage is null where the mean size is within the margin. Agreement between methods doesn't show that they're right.", "quantities": [{"quantity": "barrier for hopping, in the easiest direction, in eV", "methods_and_checks": [{"for": ["none"], "about": "Plane-wave PAW in the DFT code. Sites and paths were searched on a learned potential that was corrected to each member's first method, and were converged in every semilocal one, while any hybrid's values are single points. A barrier for hopping is the highest saddle on the lowest route that was found from the adatom's lowest site to a copy of it, less that site's energy. On flat faces, mostly of metals, r²SCAN+rVV10's barriers have a median error of 26% against 87 measurements, which misses our mark of 20%."}, {"for": ["C", "N", "O", "S", "Cl", "I"], "about": "Plane-wave PAW in the DFT code. Sites and paths were searched on a learned potential that was corrected to each member's first method, and were converged in every semilocal one, while any hybrid's values are single points. A barrier for hopping is the highest saddle on the lowest route that was found from the adatom's lowest site to a copy of it, less that site's energy. On flat faces, mostly of metals, r²SCAN+rVV10's barriers have a median error of 26% against 87 measurements, which misses our mark of 20%. No strained, capped, alloyed or partly covered metal was among them."}], "members": [{"member": "none", "r²SCAN+rVV10": 0.624, "PBEsol": 0.758, "RPBE": 0.573}, {"member": "C", "r²SCAN+rVV10": 0.243, "PBEsol": 0.553, "RPBE": 0.508}, {"member": "N", "note": "Its own record lists a doubt, and the adatom is only metastable on the surface. A rearranged structure has an adsorption energy of -3.50 eV in r²SCAN+rVV10.", "r²SCAN+rVV10": 0.26, "PBEsol": 0.364, "RPBE": 0.406}, {"member": "O", "note": "Its own record lists a doubt.", "r²SCAN+rVV10": 1.112, "PBEsol": 1.377, "RPBE": 1.351}, {"member": "S", "r²SCAN+rVV10": 0.896, "PBEsol": 1.321, "RPBE": 1.012}, {"member": "Cl", "r²SCAN+rVV10": 0.331, "PBEsol": 0.361, "RPBE": 0.252}, {"member": "I", "r²SCAN+rVV10": 0.577, "PBEsol": 0.732, "RPBE": 0.543}], "agreement": {"margin": 0.02, "all methods": {"on_each_member's_sign": {"agree": 7, "disagree": 0}, "on_each_pair's_order": {"agree": 18, "disagree": 2, "too_close_to_tell": 1}}, "PBEsol against r²SCAN+rVV10": {"on_each_member's_sign": {"agree": 7, "disagree": 0}, "on_each_pair's_order": {"agree": 18, "disagree": 1, "too_close_to_tell": 2}, "mean_difference": 0.203, "mean_absolute_difference_as_percent_of_the_mean_size": 35.2, "mean_absolute_difference_in_changes_between_members_as_percent_of_their_mean_size": 41.4}, "RPBE against r²SCAN+rVV10": {"on_each_member's_sign": {"agree": 7, "disagree": 0}, "on_each_pair's_order": {"agree": 18, "disagree": 2, "too_close_to_tell": 1}, "mean_difference": 0.086, "mean_absolute_difference_as_percent_of_the_mean_size": 23.0, "mean_absolute_difference_in_changes_between_members_as_percent_of_their_mean_size": 43.0}}}, {"quantity": "adsorption energy, in eV", "methods_and_checks": ["Plane-wave PAW in the DFT code. Sites and paths were searched on a learned potential that was corrected to each member's first method, and were converged in every semilocal one, while any hybrid's values are single points. An adsorption energy is from the clean slab and the free atom, and is negative where the atom binds. Against 26 measured adsorption energies of metal atoms, nearly all on metals, r²SCAN+rVV10's median error is 26% (0.53 eV; always guessing the measured median gives 15%), and it binds too strongly in 21. That misses our mark of 10%."], "members": [{"member": "none", "r²SCAN+rVV10": -3.412, "PBEsol": -3.704, "RPBE": -2.613}, {"member": "C", "r²SCAN+rVV10": -3.358, "PBEsol": -4.067, "RPBE": -2.787}, {"member": "N", "note": "Its own record lists a doubt, and the adatom is only metastable on the surface. A rearranged structure has an adsorption energy of -3.50 eV in r²SCAN+rVV10.", "r²SCAN+rVV10": -3.188, "PBEsol": -3.963, "RPBE": -2.951}, {"member": "O", "note": "Its own record lists a doubt.", "r²SCAN+rVV10": -3.982, "PBEsol": -4.701, "RPBE": -3.718}, {"member": "S", "r²SCAN+rVV10": -3.796, "PBEsol": -4.387, "RPBE": -3.072}, {"member": "Cl", "r²SCAN+rVV10": -3.695, "PBEsol": -4.134, "RPBE": -3.237}, {"member": "I", "r²SCAN+rVV10": -3.612, "PBEsol": -4.026, "RPBE": -2.862}], "agreement": {"margin": 0.02, "all methods": {"on_each_member's_sign": {"agree": 7, "disagree": 0}, "on_each_pair's_order": {"agree": 15, "disagree": 6}}, "PBEsol against r²SCAN+rVV10": {"on_each_member's_sign": {"agree": 7, "disagree": 0}, "on_each_pair's_order": {"agree": 18, "disagree": 3}, "mean_difference": -0.563, "mean_absolute_difference_as_percent_of_the_mean_size": 15.7, "mean_absolute_difference_in_changes_between_members_as_percent_of_their_mean_size": 65.8}, "RPBE against r²SCAN+rVV10": {"on_each_member's_sign": {"agree": 7, "disagree": 0}, "on_each_pair's_order": {"agree": 16, "disagree": 5}, "mean_difference": 0.543, "mean_absolute_difference_as_percent_of_the_mean_size": 15.2, "mean_absolute_difference_in_changes_between_members_as_percent_of_their_mean_size": 82.6}}}]}